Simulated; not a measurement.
{"formula": "HoAlGe", "space_group": "Cmcm", "property": "plasma frequency and Fermi velocity", "method": {"name": "r²SCAN", "program": "Our DFT code and BoltzTraP2 26.3.1", "known_error": "In our tests on 28 metals, its plasma frequencies missed the measured ones by 13% in the median and were mostly too high, most of all in the magnets Fe and FeSn, at 1.7 and 2.6 times the measured."}, "notes": ["BoltzTraP2 interpolated the bands from 770 irreducible k-points. The sums over the Fermi surface are at 300 K, without spin–orbit coupling. The plasma frequency is Drude's, unscreened. All electrons are taken to have one mean free path λ, which isn't calculated. Correlations that make electrons heavier are left out.", "The remaining notes are on the crystal's structure and ground state.", "Ho is calculated as trivalent, with its 4f electrons held in the core, so their moment and levels are left out. Its PAW file is pslibrary's, regenerated with an added f projector that was set by agreement with VASP."], "values": {"plasma_frequency_eV": 4.23, "rms_fermi_velocity_1e5_m_per_s": 7.22, "resistivity_times_mean_free_path_1e-16_ohm_m2": 21.0, "lowest_plasma_frequency_eV": 3.46, "highest_plasma_frequency_eV": 4.81, "resistivity_times_mean_free_path_along_best_axis_1e-16_ohm_m2": 15.3, "resistivity_times_mean_free_path_along_worst_axis_1e-16_ohm_m2": 29.4}, "structure": {"cell": {"a": 4.021, "b": 10.376, "c": 5.712}, "sites": [["Ho", "4c", 0, 0.3106, 0.25], ["Al", "4a", 0, 0, 0], ["Ge", "4c", 0, 0.6068, 0.25]], "relaxed_in": "r²SCAN", "starting_structure": "a calculated one from the Materials Project"}, "ground_state": {"method": "r²SCAN", "program": "our DFT code", "energy_above_hull_meV_per_atom": 0, "magnetic_order_without_4f_moments": "none"}, "notes_on_the_results": {"notes": ["The plasma frequency is 4.81 eV along a, 4.30 along c and 3.46 along b, with a root mean square of 4.23. On their own k-mesh, these sums have 0.26 states per eV and atom at the Fermi level.", "The resistivity times λ is 15.3 × 10⁻¹⁶ Ω m² along a, 22.9 along c and 29.4 along b, with a harmonic mean of 21.0."]}, "run_times": {"this_property": ["Our DFT code, r²SCAN single point with band energies (6 atoms, 384 k-points, bands at 120 k-points): 12 s on 4 vCPUs (AMD EPYC).", "Our DFT code, r²SCAN single point with band energies, 4 runs (6 atoms, 384 k-points): from 7 s (bands at 320 k-points) to 11 s (bands at 770 k-points) on 16 vCPUs (AMD EPYC), summing to 35 s.", "BoltzTraP2, band interpolation and Boltzmann transport, 3 runs (6 atoms, 4 bands): from 8 s (770 irreducible k-points) to 10 s (120 irreducible k-points) on 4 vCPUs (AMD EPYC), summing to 27 s.", "Together these used 12 vCPU-minutes."]}}